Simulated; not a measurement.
{"formula": "RbK2Np3S8", "space_group": "Cm", "property": "band gap", "method": {"name": "HSE06, without phonons or spin–orbit coupling", "program": "dft", "known_error": "We have no test on such magnets, and in our tests on four magnetic dioxides of actinides HSE06 missed the measured gap by 0.3 eV on average."}, "notes": ["The least direct gap is taken within one spin.", "HSE06's band edges were sought on its k-mesh, at points where the ground state's bands lie at or near their edges, and where its own levels pointed to a narrower gap. So a place that symmetry doesn't fix is usually taken from those bands, and is only rough.", "Spin–orbit coupling, which is left out, splits a partly filled f shell, and may change this gap markedly.", "Coordinates of k are in the reciprocal axes of the conventional cell.", "The remaining notes are on the crystal's structure and ground state.", "A partly filled 5f shell has several states in r²SCAN, and a calculation can end in one that is up to 0.1 eV per atom above the lowest, with another gap and another ranking of the magnetic orders. An order of the 5f electrons can distort a crystal far more here than it really does: in our tests it strained a cubic one by 3.5%.", "The ground state's moments on neptunium are the spins alone, without the orbital moments that spin–orbit coupling brings. The real moments on neptunium, and their order, may be quite different, or they may vanish.", "r²SCAN puts the filled 5f levels of neptunium too high and the empty ones too low, so the real gap may be much wider than r²SCAN's.", "r²SCAN+rVV10 can choose the wrong magnetic order, or give one to a crystal that really has none."], "caution": "The crystal's structure or ground state is in some doubt; see the notes after the results.", "structure": {"cell": {"a": 14.125, "b": 8.204, "c": 9.04, "beta": 123.07}, "sites": [["Rb", "2a", 0, 0, 0], ["K", "2a", 0.2752, 0, 0.7954], ["K", "2a", 0.6394, 0, 0.9022], ["Np", "2a", 0.6392, 0, 0.4023], ["Np", "4b", 0.3896, 0.2496, 0.4026], ["S", "2a", 0.3835, 0, 0.5839], ["S", "2a", 0.4074, 0, 0.2122], ["S", "2a", 0.8692, 0, 0.5858], ["S", "2a", 0.8945, 0, 0.2234], ["S", "4b", 0.1157, 0.2814, 0.5882], ["S", "4b", 0.1647, 0.2837, 0.2185]], "relaxed_in": "r²SCAN+rVV10", "starting_structure": "a calculated one from the Alexandria database"}, "values": {"band_gap_eV": 1.39, "gap_type": "indirect", "valence_top_at": "zone-boundary point k = (1, 0, −0.5)", "conduction_bottom_at": "near k = (0, 0.61, 0.01)", "least_direct_gap_eV": 1.44, "least_direct_gap_at": "near k = (0, 0.61, 0.01)", "band_gap_with_spin_orbit_eV": null}, "ground_state": {"method": "r²SCAN+rVV10", "program": "dft", "energy_above_hull_meV_per_atom": 119, "band_gap_eV": 0.6, "band_gap_with_spin_orbit_eV": 0.55, "magnetic_order": "ferromagnetic", "kind_of_order_is_decided_in_this_method": false}, "notes_on_the_results": {"notes": ["Both edges belong to the majority spin.", "HSE06 with spin–orbit coupling isn't set up here for magnets. The change that the coupling makes in r²SCAN+rVV10 would leave a gap of 1.34 eV, but what it does to this partly filled shell there needn't hold in HSE06.", "The remaining notes are on the crystal's structure and ground state.", "The crystal's relaxation began in space group R3m with 14 atoms in the primitive cell, and didn't keep that symmetry.", "The magnetic order is undecided, since an order that lay near or below parallel spins in rougher runs has no final run on this structure."]}, "run_times": {"this_property": ["HSE06 single point with band energies, with its SCF unconverged, 2 runs (14 atoms, 3×3×3 k-mesh, bands at 8 k-points, spin-polarised): 80 s to 1.9 min each on 32 vCPUs (Intel Xeon).", "PBEsol+U single point, 4 runs (14 atoms, 8 k-points, spin-polarised): 45 s to 5.7 min each on 4 vCPUs (Intel Xeon), summing to 10 min.", "PBEsol+U search for the lowest filling of the orbitals (14 atoms, 8 k-points, spin-polarised, light settings): 8.2 min on 4 vCPUs (Intel Xeon).", "HSE06 single point with band energies (14 atoms, 3×3×3 k-mesh, bands at 8 k-points, spin-polarised): 14 min on 32 vCPUs (Intel Xeon).", "Together these used 11 vCPU-hours."]}}